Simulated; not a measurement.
{"formula": "W2SeS3", "space_group": "P-6m2", "property": "refractive index and optical absorption", "method": {"name": "r²SCAN with spin–orbit coupling, by independent particles, with the shift that would give HSE06's gap without the coupling, and without excitons, local fields or phonons", "program": "dft", "known_error": "In our tests it missed 15 measured gaps of compounds of Tl, Pb or Bi by 0.4 eV on average, mostly too low, and eight refractive indices were 4% too high."}, "notes": ["Each transition is smeared by 0.1 eV, which limits how well an onset is placed.", "Local fields would lower the index and the absorption most for light polarised perpendicular to its layers. In our tests on four layered semiconductors, that index less the one within the layers was 0.2 to 0.6 too high, so a large birefringence may be half the real one, and a small one many times too small or of the wrong sign.", "The onsets share the error of HSE06's gap. In our tests on 150 semiconductors to which it gave 1 to 4 eV, HSE06 missed the measured gap by 0.3 eV on average, and was up to about 1 eV too narrow in ionic ones.", "The remaining notes are on the crystal's structure and ground state.", "With spin–orbit coupling a gap in r²SCAN+rVV10 is usually too narrow, so it needn't be nearer the real one than the gap without."], "caution": "Some of these results are doubtful; see the notes after them.", "structure": {"cell": {"a": 3.2, "c": 25.322}, "sites": [["W", "1a", 0, 0, 0], ["W", "1b", 0, 0, 0.5], ["W", "2h", "1/3", "2/3", 0.2457], ["Se", "2h", "1/3", "2/3", 0.4328], ["S", "2g", 0, 0, 0.1844], ["S", "2g", 0, 0, 0.307], ["S", "2h", "1/3", "2/3", 0.0613]], "relaxed_in": "r²SCAN+rVV10", "starting_structure": "a calculated one from the Alexandria database"}, "values": {"refractive_index_at_long_wavelengths": 3.37, "electronic_permittivity": 11.3, "refractive_index_at_589_nm": 4.0, "refractive_index_at_589_nm_by_polarisation": {"across c": 4.38, "along c": 3.1}, "birefringence_at_long_wavelengths": 0.718, "birefringence_at_589_nm": 1.282, "abbe_number": null, "onset_of_direct_absorption_at_1_per_μm_eV": 1.86, "onset_above_band_gap_eV": 0.67, "onset_of_direct_absorption_at_10_per_μm_eV": 2.32, "direct_absorption_at_589_nm_per_μm": 5.5, "efficiency_of_an_ideal_solar_cell_0.5_μm_thick_by_direct_absorption_percent": 15.7}, "ground_state": {"method": "r²SCAN+rVV10", "program": "dft", "energy_above_hull_meV_per_atom": 10, "magnetic_order": "none"}, "notes_on_the_results": {"notes": ["Every transition is moved up by 0.31 eV, which without the coupling would make the least direct gap 1.44 eV, as in HSE06. The coupling narrows r²SCAN's least direct gap by 0.25 eV, to 0.88 eV, which the shift makes 1.19 eV. The band gap is taken as 1.19 eV too, since the change in r²SCAN's would leave the one in HSE06 at 1.23 eV, above that direct gap.", "Direct absorption that is under 1 per μm, but can still matter in a thick piece, begins at the least direct gap of 1.19 eV.", "Some polarisation reaches 1 per μm at 1.84 eV, and at 2.45 eV all of them do, a spread of 0.61 eV. By axis, it is first reached at 1.84 eV across c and 2.45 eV along c.", "Up to 8 eV, the mean ε₂, smoothed, has peaks of 13 at 3.2 eV and 12 at 5.6 eV.", "Light of 589 nm lies above the direct gap, so the index there is the real part of a complex one, which we haven't tested and which can change fast with the wavelength. The mean index rises by 0.2428 from 656 to 486 nm, for an Abbe number of 12.4, which doesn't count, since the crystal absorbs at or near those wavelengths.", "Sunlight (AM1.5G) offers 40.5 mA/cm² above the band gap of 1.19 eV, of which a film 500 nm thick on a mirror, with no reflection at its front, absorbs 19.4. With only the radiative loss of a perfect absorber with that gap, a film's efficiency would be 15.7%.", "Without the coupling, by the same functional and shift, absorption would reach 1 per μm at 2.05 eV, which is 0.62 eV above its band gap of 1.43 eV; the spread between polarisations would be 0.59 eV; at 589 nm the absorption would be 1.7 per μm and the index 4.13; a film's efficiency would be 15.0%.", "The remaining notes are on the crystal's structure and ground state.", "The crystal's relaxation began in space group P3m1 with 12 atoms in the primitive cell, and ended within 0.03 Å of the higher symmetry of space group P-6m2.", "At its size, the gap in r²SCAN+rVV10 is typically 20 to 40% too narrow, by our tests, and can be under half the real one."]}, "run_times": {"this_property": ["r²SCAN single point, 2 runs (12 atoms): 8 s (49 k-points) and 22 s (288 k-points) on 4 vCPUs (AMD EPYC).", "r²SCAN single point with band energies, 2 runs (12 atoms, 49 k-points): 9 s (bands at 6 k-points) and 18 s (bands at 53 k-points) on 4 vCPUs (AMD EPYC).", "HSE06 single point with band energies (12 atoms, 162 k-points, bands at 1 k-point): 55 s on 16 vCPUs (AMD EPYC).", "r²SCAN+SOC single point with band energies (12 atoms, 49 k-points, with a search for the band edges over many further k-points): 10 s on 16 vCPUs (AMD EPYC).", "r²SCAN+SOC single point with independent-particle optics (12 atoms, 242 k-points, 15,488-point k-mesh for the optics, 130 empty bands): 71 min on 32 vCPUs (Intel Xeon).", "r²SCAN single point with independent-particle optics (12 atoms, 242 k-points, 15,488-point k-mesh for the optics, 65 empty bands): 5.2 min on 16 vCPUs (AMD EPYC).", "r²SCAN single point with independent-particle optics (12 atoms, 162 k-points, 65 empty bands): 7.0 min on 4 vCPUs (AMD EPYC).", "Together these used 40 vCPU-hours."]}}